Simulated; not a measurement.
{"formula": "Li6GeO4Br2", "space_group": "F-43m", "property": "orbital make-up of the electronic states", "method": {"name": "r²SCAN, with Löwdin's projections of the states", "program": "our DFT code", "known_error": "In our tests on 61 crystals, our DFT code and VASP agreed within 0.05 eV on a centre and 1 point on a share nine times in ten, but another choice of orbitals often changes a share by 10 to 60% of itself, and typically moves a centre by 0.1 eV, or by 0.3 for an early metal's d and 0.7 for a metal's p."}, "notes": ["Our DFT code projects the states on free atoms' orbitals, made orthogonal by Löwdin's method, and our own script averages over energy, so counts and shares are approximate.", "A shell's centre is the mean energy of the middle 80% of its filled states, over all its element's atoms, and its marks are the means around their 10% and 90% points. Its count includes its share of the bonds, so a formally empty shell has one too.", "What a shell has below the lowest energy that is counted, as in the 2s bands of N, O and F, is left out, so its count can be short.", "Energies are from the valence-band top, and states are counted down to −12 eV, or −17 for Ge 4s. A shell may have gaps between its marks, so its centre is a mean and needn't be a level. Weight in a distant band can pull a mark far out, and the centre too.", "The shares of the highest filled and the lowest empty state are means over any states that are degenerate with them. Those within 0.3 eV can differ, since a flatter band nearby can outweigh that state.", "These states are calculated without spin–orbit coupling, which would split Br 4p.", "The remaining notes are on the crystal's structure and ground state.", "The gap in r²SCAN is typically 20 to 30% too narrow, by our tests."], "caution": "Some of these results are doubtful; see the notes after them.", "values": {"filled_shells": {"Ge 4s": {"electrons_per_atom": 0.5, "centre_eV": -5.92, "lower_mark_eV": -6.1, "upper_mark_eV": -5.8}, "Ge 4p": {"electrons_per_atom": 1.0, "centre_eV": -3.16, "lower_mark_eV": -3.4, "upper_mark_eV": -2.4}, "O 2p": {"electrons_per_atom": 5.3, "centre_eV": -1.42, "lower_mark_eV": -3.8, "upper_mark_eV": -0.3}, "Br 4p": {"electrons_per_atom": 5.7, "centre_eV": -1.34, "lower_mark_eV": -2.7, "upper_mark_eV": 0.0}}, "shares_within_0.3_eV_of_the_valence_band_top_percent": {"Br 4p": 64, "O 2p": 34, "the rest": 2}, "shares_within_0.3_eV_of_the_conduction_band_bottom_percent": {"Ge 4s": 14, "O 2p": 10, "Br 4p": 1, "the rest": 75}, "shares_of_the_highest_filled_state_percent": {"Br 4p": 63, "O 2p": 36, "the rest": 1}, "shares_of_the_lowest_empty_state_percent": {"Ge 4s": 13, "O 2p": 8, "the rest": 79}}, "structure": {"cell": {"a": 8.909}, "sites": [["Li", "24f", 0.2766, 0, 0], ["Ge", "4c", 0.25, 0.25, 0.25], ["O", "16e", 0.3649, 0.3649, 0.3649], ["Br", "4a", 0, 0, 0], ["Br", "4d", 0.75, 0.75, 0.75]], "relaxed_in": "r²SCAN", "starting_structure": "a calculated one, made by putting other elements into a structure from the Materials Project or the Crystallography Open Database and relaxing it with the learned potential PET-OMat"}, "ground_state": {"method": "r²SCAN", "program": "our DFT code", "energy_above_hull_meV_per_atom": 26, "magnetic_order": "none"}, "notes_on_the_results": {"notes": ["The rest of the states lies in shells that aren't named, such as most elements' outer s, or in no orbital, as between the atoms. At the conduction-band bottom it is so large that the named shells are a poor description. Most metals' empty p shells aren't projected on, so their neighbours' counts and shares take in part of that weight."]}, "run_times": {"this_property": ["Our DFT code, r²SCAN single point with density of states (13 atoms, 5×5×5 k-mesh, 11×11×11 k-mesh for the density of states): 7 s on 16 vCPUs (AMD EPYC)."]}}